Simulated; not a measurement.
{"material": "amorphous Ge₅₀Se₂₇Te₂₃", "family": "selector and phase-change alloys", "design": {"base": "Ge", "second": "Te", "second_percent": 23, "third": "Se", "third_percent": 27, "fourth": null, "fourth_percent": 0}, "nominal_atomic_percent": {"Ge": 50.0, "Se": 27.0, "Te": 23.0}, "method": "One cell of this glass, which learned potentials quenched from the melt and DFT then relaxed. One cell's values scatter about the glass's. The melts were cooled under a load, which was chosen to bring six trial glasses near their measured densities. So fast a quench leaves more disorder than a real glass has, and the composition may really crystallise or unmix. VASP then calculated the cells in r²SCAN+rVV10 at one k-point, without spin. A cell counts as relaxed if no force is over 0.15 eV/Å. A learned potential proposes how the ions follow a strain or a field, and directions in which it slides are pinned. That can leave one cell's modulus a fifth too high. The moduli are Voigt's averages, an upper bound. Neighbours are counted within 0.4 Å of the sum of their covalent radii but not across four-membered rings, and their means are over the atoms. The mean bond length averages each kind of bond's median. The formation energy is from the elements' crystals and molecules, whose runs had their own cutoff and k-meshes, with no correction. The electrons' responses are plain r²SCAN's. The spectrum is of independent electrons on a finer mesh, with the empty bands raised by HSE06's shift. Tauc's line is fitted where α is 100,000 to 400,000 per cm. The index is at 1550 nm, from that spectrum alone. The index leaves out the defects' absorption, below the Tauc gap or under 0.25 eV in r²SCAN. A nearly gapless cell's index can be a fifth from the others'.", "check_against_measurements": {"summary": "Against measurements on chalcogenide films and glasses, this method's mean error, and its root-mean-square error in a change, were: density 3% low and 4% (32 cases, and 1 with no value); Young's modulus 14% low and 20% (32 cases); index 7% high and 11% (18 cases); dielectric constant κ 4% high and 24% (8 cases, and 2 with no value); Tauc gap 22% low and 29% (27 cases). Over amorphous materials of all sorts, they were 1% high and 2% for 50 bond lengths, and 1% high and 13% for 53 coordination numbers. Between like materials the Tauc gap did no better than predicting no change. There were too few cases to judge dielectric constant κ. No formation energy or thermal conductivity was compared.", "properties": {"density": {"bar": "met", "least_change_taken_as_resolved": "10%"}, "Young's modulus": {"bar": "missed, with an error in a change of 20%, against a bar of 13% and 44% for predicting no change", "least_change_taken_as_resolved": "22%"}, "refractive index": {"bar": "missed, with an error in a change of 11%, against a bar of 3.5% and 22% for predicting no change", "least_change_taken_as_resolved": "13%"}, "mean bond length": {"bar": "missed, with an error in a change of 2.7% among films, against a bar of 2% and 22% for predicting no change", "least_change_taken_as_resolved": "4%"}, "mean coordination number": {"bar": "missed, with an error in a change of 13% (15% among films), against a bar of 10% and 69% for predicting no change", "least_change_taken_as_resolved": "17%"}}, "failed": {"Tauc gap, between like materials": "an error in a change of 29%, against a bar of 9% and 24% for predicting no change"}}, "atoms_in_the_cell": {"Ge": 50, "Se": 27, "Te": 23}, "density_g_per_cm3": 5.127, "youngs_modulus_gpa": 31.445, "mean_coordination": 3.0, "mean_bond_length_angstrom": 2.584, "formation_energy_ev_per_atom": -0.031, "bulk_modulus_gpa": 22.104, "shear_modulus_gpa": 12.45, "failures": [], "structure_from_the_learned_potential": {"cubic_cell_side_angstrom": 14.12, "positions_angstrom": {"Ge": [[10.444, 12.216, 12.23], [8.207, 4.571, 0.125], [3.787, 9.127, 7.815], [6.365, 7.716, 0.346], [0.073, 10.692, 9.857], [4.536, 1.874, 0.4], [10.561, 9.739, 12.047], [12.515, 13.158, 6.549], [7.848, 1.91, 7.952], [14.011, 13.093, 10.241], [2.155, 1.194, 13.665], [10.656, 2.95, 10.515], [7.948, 9.508, 11.958], [10.253, 11.333, 8.982], [8.689, 5.434, 7.11], [1.716, 13.203, 2.9], [1.608, 10.421, 7.868], [13.443, 6.129, 11.581], [5.022, 10.323, 6.055], [2.025, 5.143, 4.535], [12.461, 9.152, 6.502], [0.123, 1.981, 4.86], [0.318, 8.323, 1.976], [8.745, 13.621, 11.027], [1.223, 7.622, 10.987], [14.001, 11.214, 0.162], [12.72, 5.886, 9.194], [2.379, 4.977, 7.486], [4.797, 2.801, 2.762], [4.385, 3.024, 10.879], [2.828, 6.261, 1.329], [6.936, 9.96, 2.973], [4.321, 6.658, 7.425], [11.636, 5.217, 13.023], [9.447, 7.186, 3.832], [6.162, 3.654, 4.985], [12.466, 5.776, 5.628], [5.861, 3.19, 8.875], [6.522, 8.674, 5.064], [6.424, 11.166, 9.31], [2.719, 4.723, 10.102], [12.178, 0.265, 2.366], [13.239, 2.222, 10.209], [10.509, 1.115, 0.178], [1.35, 0.773, 9.332], [10.776, 10.629, 1.819], [0.771, 12.898, 5.641], [11.239, 3.858, 2.103], [5.589, 13.011, 2.215], [4.792, 10.669, 2.162]], "Se": [[8.622, 8.188, 6.048], [1.306, 9.903, 11.728], [5.306, 3.627, 13.01], [2.619, 3.822, 2.486], [4.524, 9.909, 9.926], [7.154, 7.14, 12.326], [10.019, 5.149, 11.27], [0.444, 6.404, 0.555], [12.293, 3.058, 13.754], [0.383, 1.203, 2.432], [12.11, 13.809, 8.9], [3.381, 6.721, 11.323], [8.699, 13.851, 8.646], [8.112, 9.197, 1.074], [8.225, 9.529, 9.368], [5.115, 6.736, 5.128], [2.104, 7.454, 3.48], [6.29, 0.192, 0.344], [13.831, 4.38, 3.991], [12.911, 11.995, 2.427], [0.526, 10.375, 5.709], [2.21, 12.869, 7.696], [3.504, 10.679, 4.182], [7.538, 12.232, 3.502], [12.015, 9.567, 9.969], [9.837, 3.196, 8.161], [11.935, 9.418, 14.005]], "Te": [[6.471, 5.669, 1.951], [3.358, 0.616, 11.177], [6.433, 12.567, 11.508], [10.161, 4.709, 4.739], [8.681, 1.893, 11.97], [6.322, 12.331, 6.999], [4.053, 0.334, 3.814], [11.613, 1.06, 5.032], [8.884, 2.448, 1.877], [12.837, 13.315, 12.656], [12.149, 8.073, 3.982], [7.601, 1.398, 5.441], [2.428, 12.735, 0.237], [4.114, 9.148, 0.178], [0.787, 3.937, 11.755], [4.194, 2.826, 6.88], [10.623, 7.053, 8.142], [13.329, 3.648, 7.962], [9.347, 12.544, 0.431], [10.663, 11.246, 6.213], [0.672, 7.378, 8.346], [6.363, 5.79, 9.033], [10.372, 6.226, 0.934]]}}, "structure_relaxed_by_dft": {"cubic_cell_side_angstrom": 14.124, "positions_angstrom": {"Ge": [[10.42, 12.248, 12.241], [8.23, 4.649, 0.094], [3.822, 9.111, 7.798], [6.315, 7.685, 0.361], [13.899, 10.561, 9.621], [4.49, 1.835, 0.398], [10.279, 9.745, 12.297], [12.527, 13.195, 6.659], [7.783, 1.784, 7.957], [14.052, 13.0, 10.17], [2.121, 1.175, 13.618], [10.583, 3.013, 10.47], [7.676, 9.487, 12.043], [10.3, 11.099, 9.289], [8.668, 5.331, 7.06], [1.706, 13.13, 2.922], [1.741, 10.59, 7.983], [13.529, 6.092, 11.614], [5.076, 10.333, 6.066], [2.063, 5.043, 4.467], [12.569, 9.179, 6.581], [0.11, 1.99, 4.84], [0.419, 8.377, 2.021], [8.766, 13.712, 11.048], [1.216, 7.695, 10.99], [13.985, 11.245, 0.021], [12.728, 5.867, 9.196], [2.398, 5.023, 7.49], [4.797, 2.768, 2.752], [4.386, 3.056, 10.914], [2.847, 6.217, 1.272], [6.924, 9.946, 2.947], [4.387, 6.671, 7.389], [11.662, 5.215, 12.995], [9.546, 7.24, 3.792], [6.254, 3.633, 4.951], [12.513, 5.821, 5.579], [5.862, 3.166, 8.89], [6.567, 8.704, 5.043], [6.419, 11.229, 9.321], [2.76, 4.792, 10.104], [12.189, 0.22, 2.284], [13.115, 2.165, 10.172], [10.418, 1.185, 0.068], [1.428, 0.725, 9.217], [10.748, 10.672, 1.919], [0.753, 12.964, 5.68], [11.26, 3.826, 2.153], [5.594, 12.995, 2.248], [4.759, 10.662, 2.182]], "Se": [[8.708, 8.289, 5.94], [1.152, 9.99, 11.596], [5.294, 3.619, 13.073], [2.615, 3.788, 2.353], [4.594, 9.868, 9.942], [7.204, 7.01, 12.401], [10.033, 5.231, 11.238], [0.437, 6.453, 0.579], [12.33, 3.071, 13.69], [0.405, 1.154, 2.436], [12.147, 14.008, 8.946], [3.36, 6.778, 11.393], [8.803, 13.816, 8.655], [8.123, 9.123, 1.086], [8.224, 9.585, 9.41], [5.216, 6.724, 5.107], [2.179, 7.404, 3.501], [6.279, 0.182, 0.401], [13.845, 4.373, 3.923], [12.923, 11.987, 2.404], [0.618, 10.443, 5.776], [2.417, 13.097, 7.573], [3.481, 10.645, 4.231], [7.545, 12.186, 3.534], [11.644, 9.194, 10.379], [9.728, 3.186, 8.126], [11.818, 9.411, 14.115]], "Te": [[6.462, 5.643, 1.949], [3.369, 0.633, 11.152], [6.46, 12.617, 11.517], [10.213, 4.73, 4.678], [8.572, 2.014, 11.935], [6.301, 12.4, 7.017], [4.028, 0.312, 3.836], [11.621, 0.996, 4.977], [8.858, 2.492, 1.853], [12.842, 13.365, 12.583], [12.153, 8.245, 3.989], [7.69, 1.382, 5.391], [2.4, 12.694, 0.21], [4.071, 9.172, 0.173], [0.851, 3.917, 11.745], [4.256, 2.882, 6.81], [10.656, 6.963, 7.985], [13.327, 3.653, 7.945], [9.366, 12.619, 0.482], [10.712, 11.202, 6.46], [0.732, 7.377, 8.381], [6.401, 5.783, 9.018], [10.447, 6.219, 0.941]]}}, "run_times": ["melt and quench on a learned NEP in LAMMPS, and an anneal on PET-MAD-S 1.6, 6 runs (100 atoms): 1,114 to 1,463 s each on 4 vCPUs (AMD EPYC).", "r²SCAN+rVV10 relaxation in VASP, 6 runs (100 atoms): 519 to 1,525 s each on 16 vCPUs (AMD EPYC, Intel Xeon).", "r²SCAN response to a field in VASP, 3 runs (100 atoms): 2,840 to 2,888 s each on 16 vCPUs (AMD EPYC).", "r²SCAN+rVV10 force constants in VASP, 3 runs (100 atoms): 472 to 791 s each on 16 vCPUs (AMD EPYC).", "r²SCAN+rVV10 elastic constants in VASP, 6 runs (100 atoms): 747 to 1,209 s each on 16 vCPUs (AMD EPYC, Intel Xeon).", "HSE06 levels in VASP, 4 runs (100 atoms): 190 to 231 s each on 16 vCPUs (AMD EPYC).", "r²SCAN optical spectrum in VASP, 4 runs (100 atoms): 424 to 553 s each on 16 vCPUs (AMD EPYC, Intel Xeon).", "r²SCAN response to a field in VASP, with no result: 4,460 s on 16 vCPUs (AMD EPYC)."]}